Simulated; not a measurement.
{"formula": "Sc3Au2In", "space_group": "P-3m1", "property": "electric field gradients and quadrupole couplings", "method": {"name": "r²SCAN", "program": "dft", "known_error": "These runs use's own PAW data, which differ from the ground state's."}, "notes": ["The gradients are for atoms at rest. Vzz is the tensor's principal value of largest size. A coupling is the size of eQVzz/h, for the isotope's tabulated quadrupole moment Q (Stone, IAEA, INDC(NDS)-0833, 2021). A site's number counts its element's sites in the structure's order.", "Spin–orbit coupling is left out, which can move the gradients at and beside Au and In. In our tests it moved some heavy elements' by next to nothing, and Bi's in Bi₂Se₃ by over half."], "caution": "Some of these results are doubtful; see the notes after them.", "values": {"sites": {"Sc1": {"Vzz_1e21_V_per_m2": -1.92, "asymmetry": 0.0, "isotope": "45Sc", "quadrupole_coupling_size_MHz": 10.2, "highest_NQR_line_MHz": 2.19}, "Sc2": {"Vzz_1e21_V_per_m2": 1.2, "asymmetry": 0.0, "isotope": "45Sc", "quadrupole_coupling_size_MHz": 6.37, "highest_NQR_line_MHz": 1.37}, "Au": {"Vzz_1e21_V_per_m2": 1.63, "asymmetry": 0.0, "Vzz_axis": "along c (towards a neighbouring Sc)", "isotope": "197Au", "quadrupole_coupling_size_MHz": 21.5, "highest_NQR_line_MHz": 10.8}, "In": {"Vzz_1e21_V_per_m2": -6.14, "asymmetry": 0.0, "isotope": "115In", "quadrupole_coupling_size_MHz": 115, "highest_NQR_line_MHz": 19.1}}}, "structure": {"cell": {"a": 4.821, "c": 6.027}, "sites": [["Sc", "1a", 0, 0, 0], ["Sc", "2d", "1/3", "2/3", 0.2921], ["Au", "2d", "1/3", "2/3", 0.7763], ["In", "1b", 0, 0, 0.5]], "relaxed_in": "r²SCAN", "starting_structure": "a guess, made by putting other elements into another crystal's structure, and relaxing or resizing it with learned potentials"}, "ground_state": {"method": "r²SCAN", "program": "dft", "energy_above_hull_meV_per_atom": 2, "magnetic_order": "none"}, "notes_on_the_results": {"notes": ["By Löwdin's projections in the DFT code, Au's d orbitals hold 9.57 electrons, and dxy + dx²−y² − (dxz + dyz)/2 − dz² is −0.02, with z along the axis of Vzz. These counts move charge from anions to cations, so they compare only between sites with like neighbours, and to about 0.03 electron. A positive imbalance makes Vzz more positive, but uneven p orbitals, which aren't counted, often outweigh it.", "The gradient at Au is less sure than the known error says. Those of linear gold(I) were 11 to 38% too small, and those of square-planar gold(III) up to 1.9 mm/s off, most of all where the measured one is near zero.", "At Sc1, Sc2 and In, a coarser mesh of k-points may change the gradient by up to a quarter, or by 0.04 × 10²¹ V/m² where it is small.", "The remaining notes are on the crystal's structure and ground state.", "Learned potentials relaxed some other structures of this formula and put them higher, and DFT didn't calculate them, so one may still be lower."]}, "run_times": {"this_property": ["r²SCAN single point with electric field gradients (6 atoms, 3,888 k-points): 2.6 min on 4 vCPUs (Intel Xeon).", "r²SCAN single point with electric field gradients on a coarser k-mesh as a check (6 atoms, 1,764 k-points): 26 s on 4 vCPUs (Intel Xeon).", "r²SCAN single point (6 atoms, 800 k-points): 16 s on 4 vCPUs (AMD EPYC).", "Together these used 13 vCPU-minutes."]}}